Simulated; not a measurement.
{"material": "amorphous Sn₀.₇Nb₀.₃O₂.₁₅ on InP", "family": "amorphous insulators on silicon, germanium and other cubic channels", "design": {"channel": "InP", "host": "Sn", "guest": "Nb", "share": 0.3, "nitrogen": 0}, "what": "one periodic stack of amorphous Sn₀.₇Nb₀.₃O₂.₁₅ and InP(001), with two interfaces", "formula": "In48Nb14Sn33O113P40", "method": "A stack is periodic, with two abrupt interfaces on InP(001), and has no native oxide, interlayer, hydrogen or fixed charge. Both of the channel's faces end in In. The insulator has just enough extra anions to take the electrons of the faces' cut bonds. The insulator was melted and quenched between the faces by the learned potential PET-MAD, with every mass set to 25 u, under restraints that keep the channel whole, its back bonds free of anions, the anions apart and the film unpolarised. Then r²SCAN relaxed it for up to about eight steps at one k-point, with the channel's inner planes held, and lined up the two sides by the potentials at their atoms. The insulator's edges are medians over 6 cells of the glass alone, which PET-MAD quenched and r²SCAN relaxed. They are from PBE0 with 1/ε∞ of exact exchange, in one snapshot of PET-MAD's zero-point and 300 K vibrations. The channel's edges are HSE06's at r²SCAN's lattice, with the valence edge raised as spin–orbit coupling raises r²SCAN's. The code is our DFT code, but for the channel's lattice and spin–orbit shift and the glass's ε∞, which are VASP's.", "check_against_measurements": {"summary": "This method failed its check, against internal photoemission from one group on 12 channels and photoemission from seven groups on silicon. Between channels, a change in the insulator's conduction edge over the channel's valence edge was 0.68 eV off (root mean square), where 0.5 was allowed and predicting no change gives 0.70. A change of insulator was 0.69 eV off for electrons, against 0.64, and 0.87 for holes, against 0.92. Without silica, both were about twice as far off as predicting no change. Against internal photoemission, the conduction edges of insulators other than silica lay 0.5 eV too low on silicon, on average, and 0.5 eV too high on germanium. Barriers for holes were 0.7 eV too high on average, and Al₂O₃'s and HfO₂'s on silicon 0.9 to 2.3 eV too high. Nine of the alloy channels weren't compared, SiGe among them. The channel's gap, which the barrier for electrons subtracts, is unchecked, as are the density, the permittivity and the bonds.", "properties": {}}, "caveats": ["The potential feels no long-range field, and it sets where the ions near the interface end up, and so the interface's dipole. Melting eight pairs again in r²SCAN moved their mean barriers by up to 0.7 eV, and the standard errors leave that out.", "A stack has a gap if r²SCAN gives it over 0.3 eV at its one k-point. The others are averaged in, and the mean is unsound if they are the majority.", "By our own rule, a cell is partly crystallised if its cations' strongest Bragg peak is over half a perfect crystal's. Glassy ones have 0.15 to 0.4 of it, and some lie between.", "The hybrid's gaps of these glasses can miss those of real films by about 2 eV either way. Silica's is 9.9 eV against a measured 8.9 (Afanas'ev and Stesmans, 2000)."], "this_stack": {"electron_barrier_ev": 0.253, "hole_barrier_ev": 2.698, "r2scan_gap_at_one_k_point_ev": 0.958}, "mean_of_all_stacks": {"electron_barrier_ev": 0.341, "hole_barrier_ev": 2.61, "percent_with_a_gap": 80.0}, "partly_crystallised": false, "strongest_bragg_peak_of_the_cations": 0.245, "mean_atom_of_the_channel_faces": {"bonds_to_insulator_anions": 2.75, "bonds_to_insulator_cations": 0.0, "bonds_along_the_face": 0.0, "share_with_under_four_bonds": 0.0}, "largest_force_left_ev_angstrom": 0.388, "quench_ps": 14.4, "structure_from_learned_potential": {"lattice_angstrom": [[11.81, 0.0, 0.0], [0.0, 11.81, 0.0], [0.0, 0.0, 33.626]], "sites_fractional": [["In", 0.999, 0.0062, 0.4425], ["In", 0.2318, 0.2197, 0.4324], ["In", 0.0145, 0.4785, 0.4436], ["In", 0.2339, 0.7265, 0.4454], ["In", 0.5114, 0.0361, 0.4289], ["In", 0.7299, 0.2387, 0.4515], ["In", 0.5255, 0.5407, 0.4359], ["In", 0.7485, 0.7642, 0.4419], ["P", 0.1263, 0.3687, 0.3914], ["P", 0.3676, 0.128, 0.3864], ["P", 0.1254, 0.8747, 0.4], ["P", 0.3703, 0.6344, 0.3934], ["P", 0.6334, 0.385, 0.3973], ["P", 0.8658, 0.1331, 0.4], ["P", 0.6316, 0.8879, 0.3924], ["P", 0.8831, 0.6265, 0.4018], ["In", 0.9928, 0.2467, 0.3518], ["In", 0.2418, 0.9896, 0.3503], ["In", 0.0001, 0.7509, 0.3542], ["In", 0.2518, 0.5018, 0.3511], ["In", 0.5083, 0.2644, 0.3517], ["In", 0.7579, 0.0086, 0.3507], ["In", 0.5023, 0.7567, 0.3518], ["In", 0.7581, 0.5066, 0.3535], ["P", 0.125, 0.125, 0.3073], ["P", 0.375, 0.375, 0.3073], ["P", 0.125, 0.625, 0.3073], ["P", 0.375, 0.875, 0.3073], ["P", 0.625, 0.125, 0.3073], ["P", 0.875, 0.375, 0.3073], ["P", 0.625, 0.625, 0.3073], ["P", 0.875, 0.875, 0.3073], ["In", 0.0, 0.0, 0.2634], ["In", 0.25, 0.25, 0.2634], ["In", 0.0, 0.5, 0.2634], ["In", 0.25, 0.75, 0.2634], ["In", 0.5, 0.0, 0.2634], ["In", 0.75, 0.25, 0.2634], ["In", 0.5, 0.5, 0.2634], ["In", 0.75, 0.75, 0.2634], ["P", 0.125, 0.375, 0.2195], ["P", 0.375, 0.125, 0.2195], ["P", 0.125, 0.875, 0.2195], ["P", 0.375, 0.625, 0.2195], ["P", 0.625, 0.375, 0.2195], ["P", 0.875, 0.125, 0.2195], ["P", 0.625, 0.875, 0.2195], ["P", 0.875, 0.625, 0.2195], ["In", 0.0, 0.25, 0.1756], ["In", 0.25, 0.0, 0.1756], ["In", 0.0, 0.75, 0.1756], ["In", 0.25, 0.5, 0.1756], ["In", 0.5, 0.25, 0.1756], ["In", 0.75, 0.0, 0.1756], ["In", 0.5, 0.75, 0.1756], ["In", 0.75, 0.5, 0.1756], ["P", 0.125, 0.125, 0.1317], ["P", 0.375, 0.375, 0.1317], ["P", 0.125, 0.625, 0.1317], ["P", 0.375, 0.875, 0.1317], ["P", 0.625, 0.125, 0.1317], ["P", 0.875, 0.375, 0.1317], ["P", 0.625, 0.625, 0.1317], ["P", 0.875, 0.875, 0.1317], ["In", 0.0024, 0.0019, 0.088], ["In", 0.2528, 0.2449, 0.0831], ["In", 0.0064, 0.4979, 0.0861], ["In", 0.2589, 0.7409, 0.0876], ["In", 0.5004, 0.9998, 0.0842], ["In", 0.7463, 0.2524, 0.0884], ["In", 0.5028, 0.4943, 0.0882], ["In", 0.7534, 0.748, 0.0886], ["P", 0.127, 0.374, 0.0389], ["P", 0.3775, 0.1173, 0.0352], ["P", 0.1353, 0.8751, 0.0492], ["P", 0.3885, 0.6185, 0.0429], ["P", 0.6178, 0.366, 0.0423], ["P", 0.876, 0.1333, 0.046], ["P", 0.6355, 0.8719, 0.0429], ["P", 0.8815, 0.6306, 0.0445], ["In", 0.9692, 0.2648, 0.9958], ["In", 0.2573, 0.9672, 0.9923], ["In", 0.9956, 0.7836, 0.0025], ["In", 0.2734, 0.4878, 0.9968], ["In", 0.4999, 0.2489, 0.9899], ["In", 0.7567, 0.0071, 0.0011], ["In", 0.5282, 0.7321, 0.9981], ["In", 0.7481, 0.502, 0.0064], ["O", 0.4594, 0.5451, 0.795], ["O", 0.6739, 0.802, 0.7398], ["O", 0.5231, 0.4449, 0.6388], ["O", 0.8718, 0.8899, 0.4612], ["Nb", 0.8642, 0.1412, 0.7245], ["Sn", 0.6324, 0.1213, 0.9073], ["O", 0.7897, 0.7285, 0.8925], ["O", 0.5853, 0.7857, 0.9383], ["Nb", 0.8554, 0.9489, 0.8549], ["O", 0.0096, 0.4912, 0.5798], ["O", 0.9088, 0.5752, 0.5121], ["O", 0.5881, 0.3789, 0.7282], ["O", 0.9503, 0.6968, 0.9524], ["O", 0.6457, 0.0943, 0.9662], ["O", 0.8, 0.3377, 0.8136], ["Sn", 0.9606, 0.6597, 0.5606], ["O", 0.6953, 0.5306, 0.772], ["O", 0.3244, 0.1169, 0.6245], ["Sn", 0.1185, 0.2641, 0.9062], ["O", 0.4801, 0.0465, 0.7868], ["O", 0.112, 0.0999, 0.8921], ["O", 0.9472, 0.0667, 0.5055], ["Sn", 0.9717, 0.3817, 0.6824], ["Sn", 0.8666, 0.3857, 0.9149], ["O", 0.2726, 0.636, 0.6916], ["Sn", 0.9459, 0.2449, 0.8205], ["O", 0.5018, 0.5834, 0.7193], ["Sn", 0.8942, 0.6535, 0.6722], ["O", 0.9158, 0.0867, 0.8401], ["O", 0.7405, 0.6078, 0.6825], ["Sn", 0.8079, 0.9596, 0.5105], ["O", 0.858, 0.4062, 0.7297], ["O", 0.1161, 0.7109, 0.891], ["O", 0.3878, 0.8333, 0.9771], ["O", 0.2895, 0.9501, 0.9268], ["O", 0.2792, 0.5871, 0.846], ["O", 0.7926, 0.906, 0.8063], ["O", 0.5439, 0.6017, 0.5738], ["O", 0.4304, 0.7009, 0.6446], ["O", 0.736, 0.997, 0.886], ["O", 0.8598, 0.4368, 0.6421], ["O", 0.2373, 0.5193, 0.5431], ["Sn", 0.4744, 0.1965, 0.8112], ["O", 0.8889, 0.9622, 0.6281], ["Sn", 0.2405, 0.7126, 0.6358], ["O", 0.9149, 0.2204, 0.6797], ["O", 0.8599, 0.3877, 0.462], ["O", 0.3617, 0.7524, 0.8945], ["O", 0.6728, 0.8522, 0.4938], ["O", 0.2583, 0.8965, 0.7524], ["O", 0.5598, 0.1383, 0.6081], ["O", 0.6389, 0.596, 0.9701], ["Sn", 0.1192, 0.9859, 0.7576], ["O", 0.7528, 0.4963, 0.5621], ["O", 0.3832, 0.3875, 0.964], ["Nb", 0.0059, 0.0161, 0.942], ["O", 0.7193, 0.4824, 0.8938], ["O", 0.3541, 0.4286, 0.7096], ["O", 0.7486, 0.2667, 0.8971], ["Nb", 0.4233, 0.6456, 0.8372], ["O", 0.3154, 0.2773, 0.4858], ["O", 0.4845, 0.422, 0.872], ["O", 0.5079, 0.8334, 0.5506], ["O", 0.0341, 0.349, 0.9462], ["O", 0.2761, 0.208, 0.9263], ["O", 0.2322, 0.6171, 0.9568], ["Sn", 0.1701, 0.4397, 0.5946], ["Sn", 0.8314, 0.8557, 0.7503], ["O", 0.1028, 0.3867, 0.7224], ["O", 0.1163, 0.1969, 0.5536], ["Nb", 0.1917, 0.1887, 0.643], ["O", 0.909, 0.9312, 0.9801], ["O", 0.4772, 0.3588, 0.5585], ["O", 0.9388, 0.5335, 0.8968], ["O", 0.6584, 0.3545, 0.5004], ["Sn", 0.6564, 0.1422, 0.5599], ["Sn", 0.2404, 0.7006, 0.5385], ["O", 0.5551, 0.6485, 0.8671], ["O", 0.219, 0.3858, 0.8811], ["O", 0.9626, 0.1737, 0.7668], ["Sn", 0.3844, 0.3293, 0.9056], ["O", 0.5523, 0.7139, 0.4513], ["O", 0.4254, 0.781, 0.8092], ["Nb", 0.4611, 0.4308, 0.754], ["Sn", 0.6014, 0.4394, 0.5874], ["O", 0.4859, 0.0216, 0.8965], ["O", 0.8766, 0.6851, 0.7631], ["O", 0.4319, 0.4572, 0.481], ["O", 0.3276, 0.7608, 0.5854], ["O", 0.1182, 0.0719, 0.976], ["O", 0.1424, 0.7631, 0.4975], ["O", 0.7228, 0.117, 0.5038], ["O", 0.6482, 0.7937, 0.6159], ["Nb", 0.5112, 0.7383, 0.5954], ["O", 0.0029, 0.8734, 0.774], ["O", 0.271, 0.962, 0.8418], ["O", 0.2703, 0.5433, 0.625], ["Sn", 0.1713, 0.5467, 0.7267], ["Nb", 0.002, 0.6967, 0.7952], ["O", 0.5736, 0.342, 0.8007], ["O", 0.0327, 0.5562, 0.8201], ["O", 0.2743, 0.3059, 0.6], ["Sn", 0.4895, 0.2967, 0.4977], ["Sn", 0.7971, 0.8547, 0.5996], ["O", 0.7373, 0.9878, 0.5655], ["O", 0.0992, 0.0673, 0.6363], ["O", 0.699, 0.5737, 0.472], ["Sn", 0.1715, 0.4645, 0.8297], ["O", 0.1347, 0.8176, 0.6589], ["O", 0.8335, 0.3806, 0.9735], ["Sn", 0.4193, 0.2111, 0.5887], ["O", 0.522, 0.2445, 0.9286], ["Sn", 0.4509, 0.8762, 0.9222], ["O", 0.5514, 0.1967, 0.4527], ["Nb", 0.7803, 0.4741, 0.5003], ["Sn", 0.8683, 0.3819, 0.5875], ["Sn", 0.642, 0.3581, 0.8598], ["O", 0.9156, 0.8087, 0.6943], ["O", 0.8724, 0.8106, 0.5476], ["O", 0.3594, 0.206, 0.8551], ["O", 0.8039, 0.9985, 0.7201], ["O", 0.6001, 0.1882, 0.8519], ["Sn", 0.3636, 0.9322, 0.7953], ["O", 0.2163, 0.2068, 0.6966], ["O", 0.244, 0.4581, 0.7742], ["Nb", 0.222, 0.7471, 0.9276], ["O", 0.0276, 0.0286, 0.7111], ["Nb", 0.7333, 0.3775, 0.761], ["O", 0.1158, 0.6978, 0.5811], ["O", 0.9629, 0.9125, 0.8987], ["O", 0.9515, 0.7707, 0.8423], ["Nb", 0.0292, 0.2144, 0.513], ["O", 0.0959, 0.3622, 0.49], ["O", 0.9768, 0.3116, 0.8737], ["O", 0.3694, 0.7124, 0.4983], ["Sn", 0.2558, 0.4384, 0.4909], ["O", 0.1025, 0.3159, 0.8071], ["O", 0.0266, 0.5558, 0.6846], ["O", 0.4405, 0.9344, 0.4725], ["O", 0.1984, 0.1199, 0.7776], ["Nb", 0.9461, 0.6879, 0.8985], ["O", 0.7371, 0.2153, 0.7437], ["O", 0.0886, 0.3356, 0.6361], ["O", 0.9198, 0.1421, 0.944], ["Sn", 0.0165, 0.9329, 0.6628], ["Sn", 0.4133, 0.5406, 0.6687], ["O", 0.7125, 0.2952, 0.5867], ["O", 0.1798, 0.554, 0.4573], ["Sn", 0.6552, 0.6431, 0.7309], ["O", 0.1283, 0.6757, 0.7608], ["O", 0.8843, 0.7004, 0.6144], ["Sn", 0.6597, 0.6419, 0.9126], ["O", 0.9036, 0.3019, 0.5373], ["O", 0.1051, 0.1419, 0.4634], ["O", 0.3778, 0.2851, 0.7699], ["Sn", 0.2878, 0.0716, 0.8854], ["Nb", 0.5081, 0.8102, 0.4935], ["O", 0.13, 0.8444, 0.9599], ["Sn", 0.2045, 0.2761, 0.7548], ["O", 0.4907, 0.1567, 0.5342]]}, "structure_after_r2scan": {"lattice_angstrom": [[11.81, 0.0, 0.0], [0.0, 11.81, 0.0], [0.0, 0.0, 33.626]], "sites_fractional": [["In", 0.9986, 0.0027, 0.4444], ["In", 0.2333, 0.2143, 0.4346], ["In", 0.0119, 0.4781, 0.4451], ["In", 0.2473, 0.7176, 0.4433], ["In", 0.5116, 0.0346, 0.4302], ["In", 0.7325, 0.2423, 0.4509], ["In", 0.5219, 0.5388, 0.4347], ["In", 0.7534, 0.7626, 0.4424], ["P", 0.1269, 0.3662, 0.3946], ["P", 0.3687, 0.1268, 0.3872], ["P", 0.1287, 0.869, 0.4035], ["P", 0.371, 0.627, 0.3906], ["P", 0.6336, 0.3841, 0.3971], ["P", 0.8677, 0.13, 0.4013], ["P", 0.629, 0.882, 0.3946], ["P", 0.8862, 0.6259, 0.4017], ["In", 0.993, 0.246, 0.3524], ["In", 0.2418, 0.9884, 0.3511], ["In", 0.0019, 0.7503, 0.3542], ["In", 0.2471, 0.4959, 0.3502], ["In", 0.5082, 0.2632, 0.3514], ["In", 0.7556, 0.0052, 0.3517], ["In", 0.502, 0.7555, 0.3507], ["In", 0.7587, 0.5069, 0.3534], ["P", 0.125, 0.125, 0.3073], ["P", 0.375, 0.375, 0.3073], ["P", 0.125, 0.625, 0.3073], ["P", 0.375, 0.875, 0.3073], ["P", 0.625, 0.125, 0.3073], ["P", 0.875, 0.375, 0.3073], ["P", 0.625, 0.625, 0.3073], ["P", 0.875, 0.875, 0.3073], ["In", 0.0, 0.0, 0.2634], ["In", 0.25, 0.25, 0.2634], ["In", 0.0, 0.5, 0.2634], ["In", 0.25, 0.75, 0.2634], ["In", 0.5, 0.0, 0.2634], ["In", 0.75, 0.25, 0.2634], ["In", 0.5, 0.5, 0.2634], ["In", 0.75, 0.75, 0.2634], ["P", 0.125, 0.375, 0.2195], ["P", 0.375, 0.125, 0.2195], ["P", 0.125, 0.875, 0.2195], ["P", 0.375, 0.625, 0.2195], ["P", 0.625, 0.375, 0.2195], ["P", 0.875, 0.125, 0.2195], ["P", 0.625, 0.875, 0.2195], ["P", 0.875, 0.625, 0.2195], ["In", 0.0, 0.25, 0.1756], ["In", 0.25, 0.0, 0.1756], ["In", 0.0, 0.75, 0.1756], ["In", 0.25, 0.5, 0.1756], ["In", 0.5, 0.25, 0.1756], ["In", 0.75, 0.0, 0.1756], ["In", 0.5, 0.75, 0.1756], ["In", 0.75, 0.5, 0.1756], ["P", 0.125, 0.125, 0.1317], ["P", 0.375, 0.375, 0.1317], ["P", 0.125, 0.625, 0.1317], ["P", 0.375, 0.875, 0.1317], ["P", 0.625, 0.125, 0.1317], ["P", 0.875, 0.375, 0.1317], ["P", 0.625, 0.625, 0.1317], ["P", 0.875, 0.875, 0.1317], ["In", 0.0019, 0.0011, 0.0883], ["In", 0.251, 0.2463, 0.0837], ["In", 0.0044, 0.4982, 0.0872], ["In", 0.2565, 0.7428, 0.0878], ["In", 0.4961, 0.0022, 0.0846], ["In", 0.7433, 0.2547, 0.0888], ["In", 0.4993, 0.4967, 0.088], ["In", 0.7516, 0.7491, 0.0889], ["P", 0.1203, 0.3725, 0.0401], ["P", 0.3695, 0.1159, 0.0351], ["P", 0.1274, 0.8701, 0.0485], ["P", 0.382, 0.6185, 0.0423], ["P", 0.6105, 0.3639, 0.0423], ["P", 0.8701, 0.1309, 0.047], ["P", 0.6296, 0.8717, 0.0436], ["P", 0.8759, 0.6265, 0.0449], ["In", 0.959, 0.2656, 0.9986], ["In", 0.245, 0.9652, 0.9933], ["In", 0.9833, 0.776, 0.0025], ["In", 0.2622, 0.4873, 0.9981], ["In", 0.495, 0.2447, 0.9903], ["In", 0.7477, 0.0087, 0.0025], ["In", 0.5204, 0.7353, 0.9993], ["In", 0.7391, 0.5016, 0.0073], ["O", 0.4532, 0.5364, 0.7964], ["O", 0.6698, 0.7903, 0.737], ["O", 0.5256, 0.4199, 0.6405], ["O", 0.8686, 0.8881, 0.4628], ["Nb", 0.8803, 0.1182, 0.7235], ["Sn", 0.6143, 0.1108, 0.9089], ["O", 0.7722, 0.7257, 0.8895], ["O", 0.5691, 0.7827, 0.9377], ["Nb", 0.831, 0.9301, 0.8568], ["O", 0.0063, 0.4883, 0.5713], ["O", 0.8902, 0.5865, 0.5115], ["O", 0.6063, 0.3428, 0.7302], ["O", 0.9263, 0.6904, 0.9518], ["O", 0.6301, 0.0941, 0.9679], ["O", 0.8157, 0.3233, 0.8103], ["Sn", 0.9675, 0.6644, 0.5577], ["O", 0.6752, 0.5075, 0.7718], ["O", 0.3128, 0.1046, 0.6096], ["Sn", 0.1001, 0.2531, 0.9093], ["O", 0.4686, 0.0313, 0.7915], ["O", 0.094, 0.0929, 0.8906], ["O", 0.9506, 0.0565, 0.508], ["Sn", 0.9751, 0.3729, 0.6789], ["Sn", 0.8499, 0.3771, 0.9161], ["O", 0.2758, 0.6123, 0.6975], ["Sn", 0.9434, 0.2193, 0.8242], ["O", 0.5148, 0.5551, 0.7193], ["Sn", 0.8933, 0.6389, 0.6677], ["O", 0.891, 0.0691, 0.8441], ["O", 0.741, 0.596, 0.6816], ["Sn", 0.8052, 0.9575, 0.5123], ["O", 0.8667, 0.4052, 0.7276], ["O", 0.0962, 0.6978, 0.8902], ["O", 0.38, 0.8416, 0.9792], ["O", 0.2668, 0.9348, 0.9241], ["O", 0.2632, 0.5687, 0.8453], ["O", 0.776, 0.8939, 0.8059], ["O", 0.5509, 0.5906, 0.5801], ["O", 0.435, 0.6779, 0.6497], ["O", 0.7105, 0.9818, 0.8876], ["O", 0.8657, 0.4415, 0.6396], ["O", 0.2484, 0.5158, 0.5444], ["Sn", 0.462, 0.1835, 0.8143], ["O", 0.8915, 0.9496, 0.63], ["Sn", 0.246, 0.6893, 0.6423], ["O", 0.9214, 0.2123, 0.681], ["O", 0.8572, 0.3944, 0.4646], ["O", 0.3437, 0.7416, 0.8954], ["O", 0.6643, 0.8543, 0.4939], ["O", 0.2354, 0.8949, 0.7554], ["O", 0.5546, 0.1525, 0.6076], ["O", 0.633, 0.5994, 0.9714], ["Sn", 0.1049, 0.9978, 0.7619], ["O", 0.7506, 0.4882, 0.5608], ["O", 0.3676, 0.3828, 0.965], ["Nb", 0.9898, 0.0069, 0.9424], ["O", 0.6979, 0.4766, 0.8969], ["O", 0.3696, 0.3969, 0.7146], ["O", 0.7293, 0.2609, 0.8992], ["Nb", 0.407, 0.6303, 0.8383], ["O", 0.317, 0.2726, 0.4881], ["O", 0.4563, 0.4176, 0.8735], ["O", 0.5001, 0.8109, 0.5531], ["O", 0.0233, 0.3446, 0.9487], ["O", 0.2594, 0.1949, 0.9282], ["O", 0.2155, 0.6178, 0.9587], ["Sn", 0.1663, 0.4492, 0.5945], ["Sn", 0.8256, 0.8476, 0.7503], ["O", 0.111, 0.3752, 0.7157], ["O", 0.1174, 0.1727, 0.5605], ["Nb", 0.1816, 0.1761, 0.6293], ["O", 0.8956, 0.9251, 0.9814], ["O", 0.4812, 0.3611, 0.5568], ["O", 0.917, 0.5243, 0.896], ["O", 0.6545, 0.3614, 0.4987], ["Sn", 0.6554, 0.142, 0.5604], ["Sn", 0.2347, 0.6917, 0.5464], ["O", 0.5368, 0.638, 0.8693], ["O", 0.1994, 0.3755, 0.8841], ["O", 0.9711, 0.1235, 0.7721], ["Sn", 0.3607, 0.3226, 0.9083], ["O", 0.5143, 0.7088, 0.4583], ["O", 0.4032, 0.7688, 0.8115], ["Nb", 0.4931, 0.4172, 0.7582], ["Sn", 0.6058, 0.4269, 0.5896], ["O", 0.4642, 0.016, 0.8986], ["O", 0.8607, 0.6739, 0.7635], ["O", 0.4254, 0.4559, 0.4792], ["O", 0.3295, 0.7469, 0.5919], ["O", 0.1061, 0.0653, 0.9742], ["O", 0.087, 0.7348, 0.5249], ["O", 0.7257, 0.117, 0.5053], ["O", 0.6459, 0.7918, 0.6189], ["Nb", 0.5107, 0.7255, 0.6006], ["O", 0.9914, 0.8681, 0.7735], ["O", 0.2429, 0.9706, 0.8375], ["O", 0.2814, 0.5171, 0.6311], ["Sn", 0.1568, 0.5395, 0.7297], ["Nb", 0.9888, 0.6884, 0.7955], ["O", 0.5727, 0.335, 0.806], ["O", 0.0226, 0.5486, 0.8187], ["O", 0.2675, 0.3076, 0.5933], ["Sn", 0.4906, 0.2977, 0.4959], ["Sn", 0.7923, 0.8527, 0.6004], ["O", 0.7305, 0.9877, 0.5678], ["O", 0.098, 0.0478, 0.634], ["O", 0.6898, 0.5871, 0.4677], ["Sn", 0.1554, 0.4437, 0.8297], ["O", 0.1552, 0.8145, 0.6615], ["O", 0.8213, 0.3767, 0.9745], ["Sn", 0.4144, 0.2152, 0.5841], ["O", 0.5086, 0.2444, 0.9275], ["Sn", 0.431, 0.8675, 0.9225], ["O", 0.5553, 0.1963, 0.4524], ["Nb", 0.769, 0.4869, 0.4984], ["Sn", 0.8743, 0.3806, 0.5846], ["Sn", 0.6116, 0.3521, 0.8675], ["O", 0.9185, 0.791, 0.6928], ["O", 0.8622, 0.8149, 0.5478], ["O", 0.344, 0.1986, 0.8567], ["O", 0.8013, 0.9861, 0.7166], ["O", 0.5851, 0.179, 0.8544], ["Sn", 0.3478, 0.9199, 0.7964], ["O", 0.2277, 0.2107, 0.6804], ["O", 0.2255, 0.4419, 0.7739], ["Nb", 0.2007, 0.7413, 0.9269], ["O", 0.0275, 0.0158, 0.7096], ["Nb", 0.7512, 0.3609, 0.7605], ["O", 0.1309, 0.6446, 0.5968], ["O", 0.9419, 0.9003, 0.8996], ["O", 0.9363, 0.7624, 0.8419], ["Nb", 0.0381, 0.1989, 0.5174], ["O", 0.0986, 0.353, 0.4949], ["O", 0.9554, 0.2921, 0.8781], ["O", 0.3262, 0.7416, 0.5], ["Sn", 0.2529, 0.4338, 0.492], ["O", 0.0865, 0.2976, 0.8123], ["O", 0.028, 0.5485, 0.6836], ["O", 0.4379, 0.9453, 0.4761], ["O", 0.2108, 0.1309, 0.7639], ["Nb", 0.9285, 0.6795, 0.8984], ["O", 0.7642, 0.2007, 0.7464], ["O", 0.0738, 0.3302, 0.6281], ["O", 0.9051, 0.1335, 0.9452], ["Sn", 0.0232, 0.9134, 0.6629], ["Sn", 0.4151, 0.5118, 0.6718], ["O", 0.7211, 0.2893, 0.5877], ["O", 0.1724, 0.5591, 0.4627], ["Sn", 0.6648, 0.6293, 0.7317], ["O", 0.1143, 0.6729, 0.76], ["O", 0.886, 0.6961, 0.6113], ["Sn", 0.6456, 0.6404, 0.9135], ["O", 0.9126, 0.2782, 0.5405], ["O", 0.1104, 0.1323, 0.4665], ["O", 0.392, 0.2802, 0.7716], ["Sn", 0.2687, 0.0641, 0.8856], ["Nb", 0.5022, 0.8176, 0.4962], ["O", 0.1089, 0.8374, 0.9589], ["Sn", 0.2418, 0.278, 0.7385], ["O", 0.4936, 0.1572, 0.5324]]}, "definitions": "The barrier for holes is the channel's valence edge less the insulator's, and that for electrons is the insulator's conduction edge less the channel's. By our own rule, the glass's valence edge passes over one filled level for every 20 anions, which in oxides usually puts it 0.2 to 0.7 eV under the highest, and with nitrogen can put it further. Its conduction edge passes over up to as many empty levels that are spread over fewer than ten atoms.", "run_times": ["r²SCAN and HSE06 on the channel's crystal in our DFT code (8 atoms): 28 s on 16 vCPUs (AMD EPYC).", "melt, quench and vibrations of the glass with PET-MAD, 6 runs (104 atoms): 2,108 to 2,240 s each on 4 vCPUs (AMD EPYC).", "r²SCAN relaxation of the glass in our DFT code, 6 runs (104 atoms): 143 to 1,644 s each on 16 vCPUs (AMD EPYC, Intel Xeon).", "levels of the glass in our DFT code, once with HSE06 and twice with dielectric-dependent PBE0, 6 runs (104 atoms): 312 to 938 s each on 16 vCPUs (AMD EPYC, Intel Xeon).", "melt and quench of the insulator on the channel with PET-MAD, 10 runs (248 atoms): 744 to 1,378 s each on 16 vCPUs (AMD EPYC, Intel Xeon).", "r²SCAN relaxation of the stack in our DFT code, 10 runs (248 atoms): 224 to 443 s each on 16 vCPUs (AMD EPYC, Intel Xeon)."]}